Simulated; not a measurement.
{"formula": "Rb4CuSi2O7", "space_group": "P-1", "property": "magnetic ground state among collinear orders", "method": {"name": "r²SCAN", "program": "dft", "known_error": "On insulators without a U in our tests, it told rightly whether a magnet has a net moment or is an antiferromagnet in 124 of 135, missed measured ordered moments by 0.4 μB on average, and gave an order to 9 of 22 that really have none. Its competing phases and elements may have used one too. Put on one zero, their energies agreed within 0.13 meV per atom in nine of ten, but about one magnetic run in fifty ended in another state."}, "notes": ["The moments are spins alone, and a site's is that within a sphere whose radius is about 0.4 of its atom's shortest bond.", "A label such as O2 counts that element's sites, in the structure's order."], "caution": "Some of these results are doubtful; see the notes after them.", "values": {"magnetic_order": "antiferromagnetic", "kind_of_order_is_decided_in_this_method": true, "net_moment_μB_per_formula_unit": 0.0, "site_moments_μB": {"Cu": [0.62, -0.62], "O2": [0.09, -0.09], "O4": [0.08, -0.08]}, "list_of_orders": [{"order": "the ground state's order (spins opposed in none of the Cu–Cu pairs at 6.28 Å, all at 7.13 Å and none at 7.16 Å)", "energy_meV_per_magnetic_atom": -0.9}, {"order": "spins opposed in none of the Cu–Cu pairs at 6.28 Å, none at 7.13 Å and all at 7.16 Å", "energy_meV_per_magnetic_atom": -0.8}, {"order": "spins opposed in all of the Cu–Cu pairs at 6.28 Å, all at 7.13 Å and none at 7.16 Å", "energy_meV_per_magnetic_atom": -0.7}, {"order": "spins opposed in all of the Cu–Cu pairs at 6.28 Å, none at 7.13 Å and all at 7.16 Å", "energy_meV_per_magnetic_atom": -0.7}, {"order": "parallel spins", "energy_meV_per_magnetic_atom": 0}]}, "structure": {"cell": {"a": 6.279, "b": 7.131, "c": 7.156, "alpha": 114.57, "beta": 100.43, "gamma": 107.86}, "sites": [["Rb", "2i", 0.1804, 0.4204, 0.7791], ["Rb", "2i", 0.4357, 0.9567, 0.7235], ["Cu", "1a", 0, 0, 0], ["Si", "2i", 0.2825, 0.4202, 0.275], ["O", "1h", 0.5, 0.5, 0.5], ["O", "2i", 0.0245, 0.2599, 0.267], ["O", "2i", 0.2957, 0.6415, 0.2628], ["O", "2i", 0.3133, 0.2296, 0.0638]], "relaxed_in": "r²SCAN", "starting_structure": "a calculated one from the Materials Project"}, "ground_state": {"method": "r²SCAN", "program": "dft", "energy_above_hull_meV_per_atom": 1}, "notes_on_the_results": {"notes": ["By their coarse meshes of k-points, the list's energies can be several meV off.", "The lowest orders that were compared lie within 1 meV per magnetic atom of each other, so in this method the crystal would order only below about 10 K, if at all, unless other pairs of spins couple more strongly.", "Spins are parallel out to 6.28 Å, and opposed in all of the Cu–Cu pairs at 7.13 Å and in none at 7.16 Å. The spins form alternating (010) layers, 5.9 Å apart. With its spins parallel, the net moment is 1.00 μB per formula unit, which counts the spin outside the spheres too.", "This is the lowest state found from nine collinear starts. The list's distances and energies, per Cu, are from rougher runs with fewer k-points, on the structure relaxed from parallel spins. With the full k-points, and relaxed only where that promised a gain, this state lies 0.9 meV per Cu below parallel spins. Relaxing this order promised next to no gain, so its structure is the one to which the parallel start relaxed. The list leaves out further states, from −0.2 up.", "Without a U, the gap in r²SCAN of a compound with moments on an open d shell can be several times too narrow."]}}